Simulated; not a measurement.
{"formula": "Rb3K4O4", "space_group": "Amm2", "property": "band gap", "method": {"name": "HSE06, without phonons or spin–orbit coupling", "program": "dft", "known_error": "In our tests HSE06 and r²SCAN disagreed on which magnets are half-metals, as on Co₂MnSi and Co₂FeSi, and we have no test of one spin's gap against measurement."}, "notes": ["HSE06 exaggerates a metal's splitting of the spins, and can make a half-metal of one that really has no such gap, or no moments.", "The calculation keeps the crystal's symmetry, so it could miss a gap that needs orbitals or charges to order, or atoms to pair.", "The remaining notes are on the crystal's structure and ground state.", "r²SCAN can give a metal moments that are too large, or that the real one lacks, and can choose the wrong order."], "caution": "The crystal's structure or ground state is in some doubt; see the notes after the results.", "values": {"band_gap_eV": 0.0, "gap_of_one_spin_eV": 2.83, "sizes_of_the_largest_moments_within_atomic_spheres_μB": {"O": 0.57}}, "structure": {"cell": {"a": 10.145, "b": 3.976, "c": 12.594}, "sites": [["Rb", "2a", 0, 0, 0], ["Rb", "4c", 0.3335, 0, -0.0014], ["K", "2a", 0, 0, 0.7196], ["K", "2b", 0.5, 0, 0.7299], ["K", "4c", 0.2448, 0, 0.2738], ["O", "2a", 0, 0, 0.3542], ["O", "2b", 0.5, 0, 0.3706], ["O", "4c", 0.2496, 0, 0.6393]], "relaxed_in": "r²SCAN", "starting_structure": "a calculated one from the Alexandria database"}, "ground_state": {"method": "r²SCAN", "program": "dft", "energy_above_hull_meV_per_atom": 99, "band_gap_eV": 0.0, "magnetic_order": "ferromagnetic", "kind_of_order_is_decided_in_this_method": false}, "notes_on_the_results": {"notes": ["The bands touch, cross or nearly do, so any gap is under 0.05 eV.", "The band edges aren't followed once the gap has closed, so how far the bands overlap or have crossed is unknown.", "It is a half-metal in HSE06: the majority spin has a gap of 2.83 eV, with the Fermi level about 0.4 eV above the gap's lower edge.", "In r²SCAN it is a half-metal too.", "The remaining notes are on the crystal's structure and ground state.", "The magnetic order is undecided, since the lowest states are too close to rank with confidence.", "The crystal's carriers and moments are those of holes in its anions' p bands. A functional without exact exchange spreads such holes too far, and so can a hybrid on the same symmetric structure. A real crystal would probably trap them, on single anions or in bonds between two, and not be a magnetic metal."]}, "run_times": {"this_property": ["HSE06 single point with band energies (11 atoms, 81 k-points, bands at 11 k-points, spin-polarised): 60 s on 16 vCPUs (Intel Xeon)."]}}